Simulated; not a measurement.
{"formula": "In5Sn", "space_group": "C2/m", "property": "plasma frequency and Fermi velocity", "method": {"name": "r²SCAN", "program": "The DFT code and BoltzTraP2 26.3.1", "known_error": "In our tests on 28 metals, its plasma frequencies missed the measured ones by 13% in the median and were mostly too high, most of all in the magnets Fe and FeSn, at 1.7 and 2.6 times the measured."}, "notes": ["BoltzTraP2 interpolated the bands from 8014 irreducible k-points. The sums over the Fermi surface are at 300 K, without spin–orbit coupling. The plasma frequency is Drude's, unscreened. All electrons are taken to have one mean free path λ, which isn't calculated. Correlations that make electrons heavier are left out.", "The remaining notes are on the crystal's structure and ground state.", "r²SCAN puts grey tin, the reference for Sn, about 0.1 eV per atom too far below white tin, the metal (against the real difference in Mehl et al., arXiv:2010.07168). So a metal's formation energy can be about 0.1 eV too high for each Sn atom, as our fit to measured intermetallics also finds, with a wide scatter. That changes its energy above the hull only where elemental Sn is a competing phase."], "caution": "The crystal's structure or ground state is in some doubt; see the notes after the results.", "structure": {"cell": {"a": 5.485, "b": 9.904, "c": 7.286, "beta": 124.93}, "sites": [["In", "2a", 0, 0, 0], ["In", "4g", 0, 0.3339, 0], ["In", "4h", 0, 0.1677, 0.5], ["Sn", "2d", 0, 0.5, 0.5]], "relaxed_in": "r²SCAN", "starting_structure": "a calculated one from the Alexandria database"}, "values": {"plasma_frequency_eV": 8.81, "rms_fermi_velocity_1e5_m_per_s": 13.8, "resistivity_times_mean_free_path_1e-16_ohm_m2": 9.04, "lowest_plasma_frequency_eV": 8.29, "highest_plasma_frequency_eV": 9.41, "resistivity_times_mean_free_path_along_best_axis_1e-16_ohm_m2": 7.92, "resistivity_times_mean_free_path_along_worst_axis_1e-16_ohm_m2": 10.1}, "ground_state": {"method": "r²SCAN", "program": "dft", "energy_above_hull_meV_per_atom": 38, "magnetic_order": "none"}, "notes_on_the_results": {"notes": ["The plasma frequency is 9.41 eV at 3° from c, 8.69 along b and 8.29 at 3° from the normal to the bc plane, with a root mean square of 8.81. On their own k-mesh, these sums have 0.42 states per eV and atom at the Fermi level.", "The resistivity times λ is 7.92 × 10⁻¹⁶ Ω m² at 5° from c, 9.38 along b and 10.1 at 5° from the normal to the bc plane, with a harmonic mean of 9.04.", "The remaining notes are on the crystal's structure and ground state.", "The crystal's relaxation moved far from the starting structure."]}, "run_times": {"this_property": ["r²SCAN single point with band energies, 11 runs (6 atoms, 294 k-points): from 10 s (bands at 138 k-points) to 35 s (bands at 2,671 k-points) on 16 vCPUs (AMD EPYC), summing to 3.5 min.", "BoltzTraP2, band interpolation and Boltzmann transport, 4 runs (6 atoms, 7 bands): from 12 s (380 irreducible k-points) to 54 s (2,831 irreducible k-points) on 4 vCPUs (AMD EPYC), summing to 99 s.", "BoltzTraP2, band interpolation and Boltzmann transport (6 atoms, 7 bands, 8,014 irreducible k-points): 3.2 min on 32 vCPUs (AMD EPYC).", "Together these used 2.8 vCPU-hours."]}}